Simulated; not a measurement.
{"formula": "Na2In2SiS6", "space_group": "Cc", "property": "Raman spectrum", "method": {"name": "harmonic modes at Γ, from force constants, Born charges and Raman tensors by perturbation theory in r²SCAN, with Placzek's formula for a powder's areas at 532 nm and 300 K, off resonance", "program": "The DFT code, with our own scripts for the modes, their symmetries and their areas", "known_error": "In our tests on 40 insulators, half of 110 measured Raman lines were met within 1.4%, and nine in ten within 7%; the line of largest area was the one that is measured strongest in 8 of 10 crystals (whose spectra we took from memory), and no efficiency was set against a measured one."}, "notes": ["Strongest means of largest area. Widths aren't calculated, and a narrow line may stand taller.", "Only a few kinds of bond are examined in naming a mode's motion, so it may also stretch others.", "Polar modes are given at their transverse frequencies, with only the Raman area that is scattered within about 15 cm⁻¹ of those. Their longitudinal and oblique waves scatter at other frequencies, and are left out of the lines, the total and the shares.", "Stability away from Γ wasn't calculated.", "The remaining notes are on the crystal's structure and ground state.", "The gap in r²SCAN is typically 20 to 30% too narrow, by our tests."], "caution": "Some of these results are doubtful; see the notes after them.", "values": {"lines_allowed_by_symmetry": 63, "strongest_line_cm-1": 285, "strongest_line_percent_of_area": 6, "strongest_line_efficiency_1e-9_per_cm_per_sr": 87, "total_efficiency_1e-9_per_cm_per_sr": 1400, "lines": [{"frequency_cm-1": 43, "symmetry": "A′", "area_percent_of_strongest": null, "kinetic_energy_and_motion": "S 38%, Na 30%, In 30%"}, {"frequency_cm-1": 43, "symmetry": "A″", "area_percent_of_strongest": null, "kinetic_energy_and_motion": "In 40%, S 33%, Na 26%"}, {"frequency_cm-1": 51, "symmetry": "A′", "area_percent_of_strongest": 43, "kinetic_energy_and_motion": "In 58%, S 30%"}, {"frequency_cm-1": 58, "symmetry": "A″", "area_percent_of_strongest": 4, "kinetic_energy_and_motion": "In 54%, S 34%"}, {"frequency_cm-1": 64, "symmetry": "A′", "area_percent_of_strongest": 44, "kinetic_energy_and_motion": "S 39%, In 32%, Na 27%"}, {"frequency_cm-1": 65, "symmetry": "A″", "area_percent_of_strongest": 5, "kinetic_energy_and_motion": "In 40%, S 34%, Na 25%"}, {"frequency_cm-1": 70, "symmetry": "A″", "area_percent_of_strongest": 10, "kinetic_energy_and_motion": "In 66%, S 27%"}, {"frequency_cm-1": 72, "symmetry": "A′", "area_percent_of_strongest": 44, "kinetic_energy_and_motion": "In 51%, S 31%, Na 17%"}, {"frequency_cm-1": 74, "symmetry": "A″", "area_percent_of_strongest": 26, "kinetic_energy_and_motion": "In 38%, S 33%, Na 28%"}, {"frequency_cm-1": 85, "symmetry": "A″", "area_percent_of_strongest": 6, "kinetic_energy_and_motion": "S 46%, Na 32%, In 15%"}, {"frequency_cm-1": 90, "symmetry": "A″", "area_percent_of_strongest": 27, "kinetic_energy_and_motion": "In 50%, S 33%"}, {"frequency_cm-1": 92, "symmetry": "A′", "area_percent_of_strongest": 56, "kinetic_energy_and_motion": "In 60%, S 26%"}, {"frequency_cm-1": 94, "symmetry": "A′", "area_percent_of_strongest": 85, "kinetic_energy_and_motion": "S 57%, In 18%, Na 17%"}, {"frequency_cm-1": 95, "symmetry": "A″", "area_percent_of_strongest": 22, "kinetic_energy_and_motion": "S 49%, In 31%"}, {"frequency_cm-1": 100, "symmetry": "A′", "area_percent_of_strongest": 26, "kinetic_energy_and_motion": "In 42%, S 36%, Na 18%"}, {"frequency_cm-1": 104, "symmetry": "A″", "area_percent_of_strongest": 9, "kinetic_energy_and_motion": "S 49%, Na 30%, In 19%"}, {"frequency_cm-1": 104, "symmetry": "A′", "area_percent_of_strongest": 14, "kinetic_energy_and_motion": "Na 45%, S 41%"}, {"frequency_cm-1": 114, "symmetry": "A′", "area_percent_of_strongest": 50, "kinetic_energy_and_motion": "Na 37%, S 36%, In 25%"}, {"frequency_cm-1": 117, "symmetry": "A″", "area_percent_of_strongest": 13, "kinetic_energy_and_motion": "S 36%, Na 31%, In 29%"}, {"frequency_cm-1": 125, "symmetry": "A′", "area_percent_of_strongest": 11, "kinetic_energy_and_motion": "S 39%, Na 36%, In 16%"}, {"frequency_cm-1": 125, "symmetry": "A″", "area_percent_of_strongest": 5, "kinetic_energy_and_motion": "Na 56%, S 30%"}, {"frequency_cm-1": 149, "symmetry": "A″", "area_percent_of_strongest": 2, "kinetic_energy_and_motion": "Na 53%, S 31%"}, {"frequency_cm-1": 151, "symmetry": "A′", "area_percent_of_strongest": 12, "kinetic_energy_and_motion": "S 64%"}, {"frequency_cm-1": 154, "symmetry": "A′", "area_percent_of_strongest": 7, "kinetic_energy_and_motion": "Na 60%, S 36%"}, {"frequency_cm-1": 156, "symmetry": "A″", "area_percent_of_strongest": 10, "kinetic_energy_and_motion": "S 70%, Na 22%"}, {"frequency_cm-1": 157, "symmetry": "A′", "area_percent_of_strongest": 21, "kinetic_energy_and_motion": "S 52%, Na 32%"}, {"frequency_cm-1": 170, "symmetry": "A″", "area_percent_of_strongest": 33, "kinetic_energy_and_motion": "S 56%, Na 23%"}, {"frequency_cm-1": 173, "symmetry": "A′", "area_percent_of_strongest": 16, "kinetic_energy_and_motion": "S 52%, Na 37%"}, {"frequency_cm-1": 173, "symmetry": "A″", "area_percent_of_strongest": 8, "kinetic_energy_and_motion": "S 62%, Na 30%"}, {"frequency_cm-1": 187, "symmetry": "A′", "area_percent_of_strongest": 48, "kinetic_energy_and_motion": "Na 72%, S 15%"}, {"frequency_cm-1": 192, "symmetry": "A″", "area_percent_of_strongest": 3, "kinetic_energy_and_motion": "Na 77%"}, {"frequency_cm-1": 202, "symmetry": "A′", "area_percent_of_strongest": 20, "kinetic_energy_and_motion": "S 54%, Na 32%"}, {"frequency_cm-1": 207, "symmetry": "A′", "area_percent_of_strongest": 18, "kinetic_energy_and_motion": "S 59%, Na 24%"}, {"frequency_cm-1": 208, "symmetry": "A″", "area_percent_of_strongest": 9, "kinetic_energy_and_motion": "Na 50%, S 43%"}, {"frequency_cm-1": 211, "symmetry": "A″", "area_percent_of_strongest": 16, "kinetic_energy_and_motion": "S 62%, Si 16%"}, {"frequency_cm-1": 224, "symmetry": "A″", "area_percent_of_strongest": 2, "kinetic_energy_and_motion": "S 53%, Na 44%"}, {"frequency_cm-1": 224, "symmetry": "A′", "area_percent_of_strongest": 5, "kinetic_energy_and_motion": "S 52%, Na 46%"}, {"frequency_cm-1": 248, "symmetry": "A′", "area_percent_of_strongest": 20, "kinetic_energy_and_motion": "S 70%; bends SiS₄ groups"}, {"frequency_cm-1": 249, "symmetry": "A″", "area_percent_of_strongest": 10, "kinetic_energy_and_motion": "S 73%; bends SiS₄ groups"}, {"frequency_cm-1": 266, "symmetry": "A′", "area_percent_of_strongest": 41, "kinetic_energy_and_motion": "S 87%; stretches In–S"}, {"frequency_cm-1": 267, "symmetry": "A″", "area_percent_of_strongest": 14, "kinetic_energy_and_motion": "S 86%; stretches In–S"}, {"frequency_cm-1": 285, "symmetry": "A′", "area_percent_of_strongest": 100, "kinetic_energy_and_motion": "S 88%; stretches In–S"}, {"frequency_cm-1": 290, "symmetry": "A″", "area_percent_of_strongest": 13, "kinetic_energy_and_motion": "S 89%; stretches In–S"}, {"frequency_cm-1": 294, "symmetry": "A′", "area_percent_of_strongest": 64, "kinetic_energy_and_motion": "S 84%; stretches In–S"}, {"frequency_cm-1": 296, "symmetry": "A″", "area_percent_of_strongest": 13, "kinetic_energy_and_motion": "S 86%; stretches In–S"}, {"frequency_cm-1": 304, "symmetry": "A′", "area_percent_of_strongest": 95, "kinetic_energy_and_motion": "S 87%; stretches In–S"}, {"frequency_cm-1": 304, "symmetry": "A″", "area_percent_of_strongest": 41, "kinetic_energy_and_motion": "S 85%; stretches In–S"}, {"frequency_cm-1": 310, "symmetry": "A′", "area_percent_of_strongest": 78, "kinetic_energy_and_motion": "S 90%; stretches In–S"}, {"frequency_cm-1": 314, "symmetry": "A″", "area_percent_of_strongest": 38, "kinetic_energy_and_motion": "S 89%; bends SiS₄ groups"}, {"frequency_cm-1": 316, "symmetry": "A′", "area_percent_of_strongest": 98, "kinetic_energy_and_motion": "S 84%; stretches In–S"}, {"frequency_cm-1": 321, "symmetry": "A′", "area_percent_of_strongest": 42, "kinetic_energy_and_motion": "S 88%; stretches In–S"}, {"frequency_cm-1": 324, "symmetry": "A″", "area_percent_of_strongest": 24, "kinetic_energy_and_motion": "S 86%; stretches In–S"}, {"frequency_cm-1": 325, "symmetry": "A′", "area_percent_of_strongest": 50, "kinetic_energy_and_motion": "S 86%; bends SiS₄ groups"}, {"frequency_cm-1": 326, "symmetry": "A″", "area_percent_of_strongest": 18, "kinetic_energy_and_motion": "S 84%; stretches In–S"}, {"frequency_cm-1": 330, "symmetry": "A″", "area_percent_of_strongest": 3, "kinetic_energy_and_motion": "S 83%, In 15%; stretches In–S"}, {"frequency_cm-1": 395, "symmetry": "A″", "area_percent_of_strongest": 25, "kinetic_energy_and_motion": "S 99%; stretches Si–S symmetrically"}, {"frequency_cm-1": 401, "symmetry": "A′", "area_percent_of_strongest": 51, "kinetic_energy_and_motion": "S 99%; stretches Si–S symmetrically"}, {"frequency_cm-1": 491, "symmetry": "A″", "area_percent_of_strongest": 3, "kinetic_energy_and_motion": "Si 66%, S 33%; stretches Si–S antisymmetrically"}, {"frequency_cm-1": 492, "symmetry": "A′", "area_percent_of_strongest": 2, "kinetic_energy_and_motion": "Si 66%, S 33%; stretches Si–S antisymmetrically"}, {"frequency_cm-1": 522, "symmetry": "A′", "area_percent_of_strongest": 5, "kinetic_energy_and_motion": "Si 65%, S 34%; stretches Si–S antisymmetrically"}, {"frequency_cm-1": 539, "symmetry": "A″", "area_percent_of_strongest": 1, "kinetic_energy_and_motion": "Si 65%, S 34%; stretches Si–S antisymmetrically"}, {"frequency_cm-1": 546, "symmetry": "A′", "area_percent_of_strongest": 2, "kinetic_energy_and_motion": "Si 66%, S 34%; stretches Si–S antisymmetrically"}, {"frequency_cm-1": 553, "symmetry": "A″", "area_percent_of_strongest": 9, "kinetic_energy_and_motion": "Si 62%, S 37%; stretches Si–S antisymmetrically"}], "optical_modes_by_where_symmetry_allows_them": {"Raman and infrared": "31A′ + 32A″"}, "mean_electronic_permittivity": 4.16}, "structure": {"cell": {"a": 12.023, "b": 7.901, "c": 12.318, "beta": 108.26}, "sites": [["Na", "4a", 0, 0.0718, 0], ["Na", "4a", 0.2199, 0.2915, 0.6811], ["In", "4a", 0.0433, 0.4116, 0.3175], ["In", "4a", 0.3606, 0.0524, 0.0157], ["Si", "4a", 0.2978, 0.2176, 0.2592], ["S", "4a", 0.0235, 0.279, 0.4901], ["S", "4a", 0.2235, 0.0071, 0.3188], ["S", "4a", 0.2243, 0.2354, 0.079], ["S", "4a", 0.256, 0.4432, 0.3359], ["S", "4a", 0.421, 0.2045, 0.6333], ["S", "4a", 0.4841, 0.2181, 0.3083]], "relaxed_in": "r²SCAN", "starting_structure": "a measured one from the Crystallography Open Database"}, "ground_state": {"method": "r²SCAN", "program": "dft", "energy_above_hull_meV_per_atom": 0, "magnetic_order": "none"}, "notes_on_the_results": {"notes": ["Its lines under 50 cm⁻¹ aren't counted among the strongest, in the shares or in the efficiencies. They lie close to the laser's own line, and their areas go nearly as the inverse square of an unsure frequency. As calculated, and in percent of the strongest line above 50 cm⁻¹, those areas are 19 at 43 and 3 at 43 cm⁻¹.", "The line at 316 cm⁻¹ is 98% as strong as the strongest, so a small error could make them change places.", "In the vibration at 285 cm⁻¹, with the largest move of an atom taken as 0.1 Å, the first-order changes of length include −0.06 to +0.11 Å for In–S (2.45 to 2.52 Å long, and changing most at 2.51) and −0.05 to +0.02 Å for Na–S (2.75 to 3.00 Å long, and changing most at 2.90).", "For the three strongest lines above 50 cm⁻¹, the sites with at least 15% of the kinetic energy are: S2 (54%) in the A′ line at 285 cm⁻¹; S3 (38%) in the A′ line at 316 cm⁻¹; S1 (77%) in the A′ line at 304 cm⁻¹. An element's sites are numbered in the structure's order.", "With a least direct gap of only 2.85 eV in r²SCAN, the Raman strengths are rough, and in our test a gap of 1.2 eV gave ZnO the wrong strongest line. They grow fast as a gap narrows, so any error in the gap shows in them, and a laser of 2.33 eV that is near the real gap, or above it, gives other strengths, by resonance."]}, "run_times": {"this_property": ["r²SCAN DFPT Γ-point phonons, permittivity and Born charges with their ground state (22 atoms, 30 k-points, further k-points of its own for the field's response): 7 s on one H100 GPU.", "r²SCAN DFPT Raman tensors and χ⁽²⁾ with their ground state (22 atoms, 32 k-points, further k-points of its own for the field's response): 6.0 min on 16 vCPUs (Intel Xeon).", "Together these used 97 vCPU-minutes and 7 s of an H100."]}}